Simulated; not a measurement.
{"formula": "LaScO3", "space_group": "P6_3/mmc", "property": "relaxed structure and formation energy", "method": {"name": "r²SCAN", "program": "dft", "known_error": "On oxides and halides in our tests, it missed measured formation enthalpies by 0.07 eV per atom and volumes by 1% on average. Its competing phases and elements may have used any of our builds. Put on one zero, their energies agreed within 0.13 meV per atom in nine of ten, but about one magnetic run in fifty ended in another state."}, "notes": ["A learned potential took the relaxation's first steps, and DFT finished it. No distortion of lower symmetry was looked for, except any that an order of spins or orbitals brings, so the crystal may be unstable against one.", "The hull is built from a list of measured and predicted phases of these elements, in the same method. Most of those were relaxed by a learned potential and then loosely by DFT, which in a few left the potential's cell as it was.", "In our tests the cohesive energies of 22 transition metals missed by 0.4 eV per atom on average, and a compound carries its elements' errors in proportion.", "A label such as O1 counts that element's sites, in the structure's order.", "The formation energy is relative to double hcp La, hcp Sc (ferromagnetic in r²SCAN, unlike the real metal; the moments lower that metal by about 40 meV per Sc atom) and O₂ molecules.", "The gap in r²SCAN is typically 20 to 30% too narrow, by our tests."], "values": {"formation_energy_eV_per_atom": -3.727, "energy_above_hull_meV_per_atom": 105, "cohesive_energy_eV_per_atom": 7.02, "band_gap_eV": 3.73, "gap_is_direct": false, "least_direct_gap_eV": 3.84, "density_g_per_cm3": 5.11, "volume_Å3_per_atom": 15.08, "magnetic_order": "none", "dimensions_of_bonding": 3, "is_polar": false, "nearest_neighbours_Å": {"Sc–O": 2.02, "La–O": 2.41}, "neighbours": {"La": "8 O (6 at 2.41 and 2 at 3.08 Å)", "Sc": "5 O (2 at 2.02 and 3 at 2.17 Å) [ScO₅ trigonal bipyramid]", "O1": "3 Sc at 2.17 Å and 2 La at 3.08 Å", "O2": "1 Sc at 2.02 Å and 3 La at 2.41 Å"}, "shortest_distances_of_other_pairs_Å": {"La–La": 3.76, "Sc–Sc": 3.76, "La–Sc": 3.77}, "lowest_mixture_of_other_formulas": [{"formula": "La2O3", "space_group": "P-3m1", "share_of_atoms": 0.5, "formation_energy_eV_per_atom": -3.683, "structure_is_from": "the Materials Project"}, {"formula": "Sc2O3", "space_group": "Ia-3", "share_of_atoms": 0.5, "formation_energy_eV_per_atom": -3.857, "structure_is_from": "the Materials Project"}], "energy_above_that_mixture_meV_per_atom": 43}, "measured": ["Measured on LaScO3 (Pnma): band gap 6.0 eV (onset of optical conductivity).", "Measured on LaScO3 (perovskite, Pnma): density 5.786 g/cm³ (from unit-cell volume).", "Measured on LaScO3 (Pnma): volume 13.31 Å³/atom (diffraction)."], "structure": {"cell": {"a": 3.759, "c": 12.324}, "sites": [["La", "2a", 0, 0, 0], ["Sc", "2c", "1/3", "2/3", 0.25], ["O", "2b", 0, 0, 0.25], ["O", "4f", "1/3", "2/3", 0.0859]], "relaxed_in": "r²SCAN", "before_relaxation": {"source": "a calculated one from the Alexandria database", "space_group": "P6_3/mmc", "cell": {"a": 3.771, "c": 12.407}, "sites": [["La", "2a", 0, 0, 0], ["Sc", "2c", "1/3", "2/3", 0.25], ["O", "2b", 0, 0, 0.25], ["O", "4f", "1/3", "2/3", 0.0854]]}}, "notes_on_the_results": {"notes": ["Through its 8 O, La shares edges with 6 La and 6 Sc, and corners with 2 La. Through its 5 O, Sc shares edges with 6 La, and corners with 6 Sc (Sc–O–Sc 120°).", "The crystal lies 105 meV per atom above another structure of this formula, a measured one (COD 1532823) in space group Pnma. That structure has a formation energy of −3.833 eV per atom and 13.3 Å³ per atom, and is listed with 20 atoms in its primitive cell. On its own mesh of k-points, that structure's gap is 4.5 eV in r²SCAN.", "The relaxed crystal is itself among the listed phases, one built by analogy.", "No moments survive from a start with parallel spins.", "The band gap is indirect, from a point near k = (0.18, 0.18, 0) to K. The least direct gap lies at K. Here k is in the reciprocal axes of the conventional cell."]}, "run_times": {"relaxation_and_ground_state": ["The learned potential PET-MAD, first guess at the structure, which DFT may not use (10 atoms): 10 s on 4 vCPUs (Intel Xeon).", "r²SCAN single point, 2 runs (10 atoms): 10 s (72 k-points, spin-polarised) and 10 s (300 k-points) on 4 vCPUs (AMD EPYC).", "r²SCAN relaxation (10 atoms, 72 k-points, 5 steps): 10 s on 4 vCPUs (AMD EPYC).", "r²SCAN single point with band energies, 3 runs (10 atoms, 72 k-points): from 7 s (bands at 14 k-points) to 10 s (bands at 65 k-points) on 4 vCPUs (AMD EPYC), summing to 25 s.", "Together these used 4.3 vCPU-minutes."]}}